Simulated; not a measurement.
{"formula": "Y5RuCu4", "space_group": "P4/mmm", "property": "Bader charges", "method": {"name": "r²SCAN, with Bader's analysis of the density", "program": "our DFT code", "known_error": "In our tests on over 100 crystals, our DFT code's and VASP's mean charges of an element differed by 0.01 e in the median, and by about 0.3 e at most, in perchlorates, where our DFT code's match a calculation with all the electrons."}, "notes": ["Sites are numbered by element in the order of the structure's list, and are given only where an element's atoms differ by 0.05 e or more.", "A Bader charge is not an oxidation state: in a salt it's usually smaller, and in an alloy it also counts how the atoms share the space.", "Our own script averages the atoms' charges, and gives any maximum of the density on a bond between two like atoms of a non-metal or metalloid to those atoms.", "Electrons between the atoms, as in an electride, count as an atom's unless the density has a maximum there."], "structure": {"cell": {"a": 3.443, "c": 17.334}, "sites": [["Y", "1a", 0, 0, 0], ["Y", "2g", 0, 0, 0.2009], ["Y", "2g", 0, 0, 0.4045], ["Ru", "1d", 0.5, 0.5, 0.5], ["Cu", "2h", 0.5, 0.5, 0.0992], ["Cu", "2h", 0.5, 0.5, 0.3011]], "relaxed_in": "r²SCAN", "starting_structure": "a calculated one from the Alexandria database"}, "values": {"mean_charges_e": {"Y": 1.51, "Ru": -1.8, "Cu": -1.44}, "charges_of_unlike_sites_e": {"Cu1": -1.5, "Cu2": -1.38}, "mean_basin_volumes_Å3": {"Y": 16.2, "Ru": 26.7, "Cu": 24.4}}, "ground_state": {"method": "r²SCAN", "program": "our DFT code", "energy_above_hull_meV_per_atom": 14, "magnetic_order": "none"}, "run_times": {"this_property": ["Our DFT code, r²SCAN single point with Bader charges (10 atoms, 392 k-points): 33 s on 4 vCPUs (AMD EPYC)."]}}